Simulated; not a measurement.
{"formula": "W3CoB4", "space_group": "Pmm2", "property": "Bader charges", "method": {"name": "r²SCAN, with Bader's analysis of the density", "program": "our DFT code", "known_error": "In our tests on over 100 crystals, our DFT code's and VASP's mean charges of an element differed by 0.01 e in the median, and by about 0.3 e at most, in perchlorates, where our DFT code's match a calculation with all the electrons."}, "notes": ["Sites are numbered by element in the order of the structure's list, and are given only where an element's atoms differ by 0.05 e or more.", "A Bader charge is not an oxidation state: in a salt it's usually smaller, and in an alloy it also counts how the atoms share the space.", "Our own script averages the atoms' charges, and gives any maximum of the density on a bond between two like atoms of a non-metal or metalloid to those atoms.", "Electrons between the atoms, as in an electride, count as an atom's unless the density has a maximum there.", "The values leave out spin–orbit coupling.", "The remaining notes are on the crystal's structure and ground state.", "r²SCAN puts the magnetic metals Cr, Fe and Co too low in energy beside many of their compounds, so one that has been made can seem unstable, most of all where that element is among its competing phases."], "structure": {"cell": {"a": 3.063, "b": 3.122, "c": 8.176}, "sites": [["W", "1a", 0, 0, 0], ["W", "1b", 0, 0.5, 0.4861], ["W", "1c", 0.5, 0, 0.6996], ["Co", "1d", 0.5, 0.5, 0.2189], ["B", "1a", 0, 0, 0.2717], ["B", "1b", 0, 0.5, 0.7915], ["B", "1c", 0.5, 0, 0.3919], ["B", "1d", 0.5, 0.5, 0.9225]], "relaxed_in": "r²SCAN", "starting_structure": "a guess, made by putting other elements into another crystal's structure, and relaxing or resizing it with learned potentials"}, "values": {"mean_charges_e": {"W": 0.85, "Co": 0.25, "B": -0.7}, "charges_of_unlike_sites_e": {"W1": 0.94, "W2": 0.84, "W3": 0.78, "B1": -0.48, "B2": -0.83, "B3": -0.73, "B4": -0.77}, "mean_basin_volumes_Å3": {"W": 12.6, "Co": 9.4, "B": 7.7}}, "ground_state": {"method": "r²SCAN", "program": "our DFT code", "energy_above_hull_meV_per_atom": 85, "magnetic_order": "none"}, "run_times": {"this_property": ["Our DFT code, r²SCAN single point with Bader charges (8 atoms, 1,170 k-points): 81 s on 4 vCPUs (Intel Xeon)."]}}